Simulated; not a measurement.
{"formula": "Rb4Pu3SbTe8", "space_group": "R-3m", "property": "orbital make-up of the electronic states", "method": {"name": "r²SCAN+rVV10, with Löwdin's projections of the states", "program": "our DFT code", "known_error": "In our tests on 61 crystals, our DFT code and VASP agreed within 0.05 eV on a centre and 1 point on a share nine times in ten, but another choice of orbitals often changes a share by 10 to 60% of itself, and typically moves a centre by 0.1 eV, or by 0.3 for an early metal's d and 0.7 for a metal's p."}, "notes": ["Our DFT code projects the states on free atoms' orbitals, made orthogonal by Löwdin's method, and our own script averages over energy, so counts and shares are approximate.", "A shell's centre is the mean energy of the middle 80% of its filled states, over all its element's atoms, and its marks are the means around their 10% and 90% points. Its count includes its share of the bonds, so a formally empty shell has one too.", "Energies are from the valence-band top, and states are counted down to −12 eV, or −17 for Rb 4p, Pu 6d, Sb 5s, Sb 5p, Te 5s and Te 5p. A shell may have gaps between its marks, so its centre is a mean and needn't be a level. Weight in a distant band can pull a mark far out, and the centre too.", "In reality the 5f states of Pu are much changed by spin–orbit coupling and by correlation, which are left out, so their figures are only a rough guide.", "The shares of the highest filled and the lowest empty state are means over any states that are degenerate with them. Those within 0.3 eV can differ, since a flatter band nearby can outweigh that state.", "The rest of the states lies in shells that aren't named, such as most elements' outer s, or in no orbital, as between the atoms. Most metals' empty p shells aren't projected on, so their neighbours' counts and shares take in part of that weight.", "The d shell of Pu is wide enough to take in part of the neighbours' states, so its weight in the filled states can be too high.", "These states are calculated without spin–orbit coupling, which would split Rb 4p, Sb 5p and Te 5p.", "The remaining notes are on the crystal's structure and ground state.", "A partly filled 5f shell has several states in r²SCAN, and a calculation can end in one that is up to 0.1 eV per atom above the lowest, with another gap and another ranking of the magnetic orders.", "With moments on an open 5f shell, the gap in r²SCAN+rVV10 was typically one to two thirds of HSE06's in our tests, both without spin–orbit coupling, which may narrow them.", "With spin–orbit coupling a gap in r²SCAN+rVV10 is usually too narrow, so it needn't be nearer the real one than the gap without.", "r²SCAN+rVV10 can choose the wrong magnetic order, or give one to a crystal that really has none."], "caution": "The crystal's structure or ground state is in some doubt; see the notes after the results.", "values": {"filled_shells": {"Rb 4p": {"electrons_per_atom": 6.0, "centre_eV": -11.36, "lower_mark_eV": -11.6, "upper_mark_eV": -10.9}, "Pu 6d": {"electrons_per_atom": 2.1, "centre_eV": null, "lower_mark_eV": null, "upper_mark_eV": -1.2}, "Pu 5f": {"electrons_per_atom": 5.4, "centre_eV": -0.59, "lower_mark_eV": -1.5, "upper_mark_eV": 0.0}, "Sb 5s": {"electrons_per_atom": 2.0, "centre_eV": -8.41, "lower_mark_eV": -11.5, "upper_mark_eV": -1.2}, "Sb 5p": {"electrons_per_atom": 2.5, "centre_eV": null, "lower_mark_eV": null, "upper_mark_eV": -2.3}, "Te 5s": {"electrons_per_atom": 1.7, "centre_eV": -10.27, "lower_mark_eV": -11.3, "upper_mark_eV": -9.1}, "Te 5p": {"electrons_per_atom": 4.6, "centre_eV": -1.79, "lower_mark_eV": -3.2, "upper_mark_eV": -0.8}}, "shares_within_0.3_eV_of_the_valence_band_top_percent": {"Pu 5f": 87, "Te 5p": 10, "Pu 6d": 1, "Sb 5s": 1, "Sb 5p": 1, "the rest": 1}, "shares_within_0.3_eV_of_the_conduction_band_bottom_percent": {"Pu 5f": 85, "Te 5p": 9, "Pu 6d": 3, "the rest": 2}, "shares_of_the_highest_filled_state_percent": {"Pu 5f": 63, "Te 5p": 29, "Sb 5s": 3, "Pu 6d": 2, "the rest": 2}, "shares_of_the_lowest_empty_state_percent": {"Pu 5f": 90, "Te 5p": 4, "Pu 6d": 4, "the rest": 2}, "other_spins_edge_below_the_valence_band_top_eV": 0.47, "other_spins_edge_above_the_conduction_band_bottom_eV": 0.6, "top_and_bottom_have_opposite_spins": false}, "structure": {"cell": {"a": 9.18, "c": 25.116}, "sites": [["Rb", "3a", 0, 0, 0], ["Rb", "9e", 0.5, 0, 0], ["Pu", "9d", 0.5, 0, 0.5], ["Sb", "3b", 0, 0, 0.5], ["Te", "6c", 0, 0, 0.2351], ["Te", "18h", 0.1643, 0.8357, 0.5671]], "relaxed_in": "r²SCAN+rVV10", "starting_structure": "a calculated one from the Alexandria database"}, "ground_state": {"method": "r²SCAN+rVV10", "program": "our DFT code", "energy_above_hull_meV_per_atom": 0, "magnetic_order": "ferromagnetic", "kind_of_order_is_decided_in_this_method": false}, "notes_on_the_results": {"notes": ["Part of Pu 6d lies far down, among the s bands, which pull its lower mark down to −10.4 eV, and can pull its centre too, which comes out at −3.34 eV, so neither is given as a value.", "Part of Sb 5p lies far down, among the s bands, which pull its lower mark down to −8.2 eV, and can pull its centre too, which comes out at −3.61 eV, so neither is given as a value.", "The highest energy at which Rb 4p holds most of the states is −10.95 eV, and the next band begins 0.35 eV above that.", "The remaining notes are on the crystal's structure and ground state.", "The ground state's moments on plutonium are the spins alone, without the orbital moments that spin–orbit coupling brings. The real moments on plutonium, and their order, may be quite different, or they may vanish.", "The magnetic order is undecided, since the lowest states are too close to rank with confidence."]}, "run_times": {"this_property": ["Our DFT code, r²SCAN+rVV10 single point with density of states (16 atoms, 4×4×4 k-mesh, 8×8×8 k-mesh for the density of states, spin-polarised): 2.1 min on 16 vCPUs (Intel Xeon)."]}}